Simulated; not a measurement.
{"formula": "Sc4Ru2RhSn", "space_group": "R-3m", "property": "electric field gradients and quadrupole couplings", "method": {"name": "r²SCAN", "program": "dft", "known_error": "In our tests on 74 crystals, 83 quadrupole couplings of various elements lay typically 10% from the measured ones, and within 25% four times in five, though small ones can be far off."}, "notes": ["The gradients are for atoms at rest. Vzz is the tensor's principal value of largest size. A coupling is the size of eQVzz/h, for the isotope's tabulated quadrupole moment Q (Stone, IAEA, INDC(NDS)-0833, 2021). A site's number counts its element's sites in the structure's order.", "Spin–orbit coupling is left out, which can move the gradients at and beside Sn. In our tests it moved some heavy elements' by next to nothing, and Bi's in Bi₂Se₃ by over half."], "caution": "Some of these results are doubtful; see the notes after them.", "structure": {"cell": {"a": 4.627, "c": 22.884}, "sites": [["Sc", "6c", 0, 0, 0.1175], ["Sc", "6c", 0, 0, 0.3701], ["Ru", "6c", 0, 0, 0.2492], ["Rh", "3a", 0, 0, 0], ["Sn", "3b", 0, 0, 0.5]], "relaxed_in": "r²SCAN", "starting_structure": "a calculated one from the Alexandria database"}, "values": {"sites": {"Sc1": {"Vzz_1e21_V_per_m2": -0.65, "asymmetry": 0.0, "Vzz_axis": "along c (towards a neighbouring Rh)", "isotope": "45Sc", "quadrupole_coupling_size_MHz": 3.45, "highest_NQR_line_MHz": 0.739}, "Sc2": {"Vzz_1e21_V_per_m2": 0.86, "asymmetry": 0.0, "Vzz_axis": "along c (along its bonds to Ru and Sn)", "isotope": "45Sc", "quadrupole_coupling_size_MHz": 4.59, "highest_NQR_line_MHz": 0.983}, "Ru": {"Vzz_1e21_V_per_m2": -1.96, "asymmetry": 0.0, "isotope": "101Ru", "quadrupole_coupling_size_MHz": 21.8, "highest_NQR_line_MHz": 6.55}, "Rh": {"Vzz_1e21_V_per_m2": 2.52, "asymmetry": 0.0}, "Sn": {"Vzz_1e21_V_per_m2": -0.33, "asymmetry": 0.0}}}, "ground_state": {"method": "r²SCAN", "program": "dft", "energy_above_hull_meV_per_atom": 40, "magnetic_order": "none"}, "notes_on_the_results": {"notes": ["At Ru, Rh and Sn, a coarser mesh of k-points may change the gradient by up to a quarter, or by 0.04 × 10²¹ V/m² where it is small."]}, "run_times": {"this_property": ["r²SCAN single point with electric field gradients (8 atoms, 2,916 k-points): 15 s on 16 vCPUs (AMD EPYC).", "r²SCAN single point with electric field gradients (8 atoms, 1,372 k-points): 25 s on 4 vCPUs (AMD EPYC).", "Together these used 5.7 vCPU-minutes."]}}